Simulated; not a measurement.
{"formula": "LaSnSb2", "space_group": "P4/nmm", "property": "Mössbauer parameters", "of": {"nucleus": "119Sn"}, "method": {"name": "r²SCAN+rVV10", "program": "dft", "known_error": "In our tests its isomer shifts missed 27 measured ones by 0.12 mm/s on average, and its splittings were typically a quarter off, and too large for tin(II)."}, "notes": ["The parameters are for atoms at rest. Velocities are for the γ ray of 23.87 keV. The splitting has the sign of eQVzz, for the excited level's tabulated quadrupole moment Q of −132 mb (Stone, IAEA, INDC(NDS)-0833, 2021).", "The isomer shift is against CaSnO₃ or SnO₂, from the density at the nucleus by a straight line that is fitted to the measured shifts of 27 sites. How well it ranks similar crystals hasn't been tested.", "Spin–orbit coupling is left out, which can move the gradients at and beside Sn and Sb. In our tests it moved some heavy elements' by next to nothing, and Bi's in Bi₂Se₃ by over half."], "structure": {"origin_choice": 2, "cell": {"a": 4.442, "c": 11.901}, "sites": [["La", "2c", 0.25, 0.25, 0.2826], ["Sn", "2a", 0.75, 0.25, 0], ["Sb", "2b", 0.75, 0.25, 0.5], ["Sb", "2c", 0.25, 0.25, 0.7801]], "relaxed_in": "r²SCAN+rVV10", "starting_structure": "a calculated one from the Alexandria database"}, "values": {"sites": {"Sn": {"isomer_shift_mm_per_s": 2.93, "quadrupole_splitting_mm_per_s": -0.64, "Vzz_1e21_V_per_m2": 7.78, "asymmetry": 0, "Vzz_axis": "along c"}}}, "ground_state": {"method": "r²SCAN+rVV10", "program": "dft", "energy_above_hull_meV_per_atom": 115, "magnetic_order": "none"}, "notes_on_the_results": {"notes": ["By Löwdin's projections, Sn's valence shell holds 1.68 s and 2.31 p electrons, of which the p orbital along the axis of Vzz holds 0.74 electrons, and the two across it 0.79 each on average. These counts move charge from anions to cations, so they compare only between sites with like neighbours, and to about 0.03 electron. In our tests an imbalance of under 0.2 electron followed the gradient poorly. In a few test crystals an s electron was worth about +3.6 mm/s of shift, and a p electron −0.4."]}, "run_times": {"this_property": ["r²SCAN+rVV10 single point with electric field gradients, 2 runs (8 atoms): 14 s (784 k-points) and 19 s (1,690 k-points) on 16 vCPUs (Intel Xeon).", "r²SCAN+rVV10 single point (8 atoms, 384 k-points): 53 s on 4 vCPUs (Intel Xeon).", "Together these used 12 vCPU-minutes."]}}